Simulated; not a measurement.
{"formula": "Ni2TiIn", "space_group": "P4/mmm", "property": "electric field gradients and quadrupole couplings", "method": {"name": "r²SCAN", "program": "our DFT code", "known_error": "In our tests on 74 crystals, 83 quadrupole couplings of various elements lay typically 10% from the measured ones, and within 25% four times in five, though small ones can be far off."}, "notes": ["The gradients are for atoms at rest. Vzz is the tensor's principal value of largest size. A coupling is the size of eQVzz/h, for the isotope's tabulated quadrupole moment Q (Stone, IAEA, INDC(NDS)-0833, 2021).", "Spin–orbit coupling is left out, which can move the gradients at and beside In. In our tests it moved some heavy elements' by next to nothing, and Bi's in Bi₂Se₃ by over half.", "The gradient at Ni is less sure than the known error says. In our repeats of gradients over 0.3 × 10²¹ V/m² that passed our other checks, our DFT code's and VASP's sizes differed by over a quarter at 17 of 48 sites of Ni and 12 of 44 of Ir, against 4% of all others."], "caution": "Some of these results are doubtful; see the notes after them.", "structure": {"cell": {"a": 3.071, "c": 6.068}, "sites": [["Ni", "2g", 0, 0, 0.2124], ["Ti", "1c", 0.5, 0.5, 0], ["In", "1d", 0.5, 0.5, 0.5]], "relaxed_in": "r²SCAN", "starting_structure": "a calculated one from the Open Quantum Materials Database"}, "values": {"sites": {"Ni": {"Vzz_1e21_V_per_m2": -4.87, "asymmetry": 0.0, "isotope": "61Ni", "quadrupole_coupling_size_MHz": 19.1, "highest_NQR_line_MHz": 9.54}, "Ti": {"Vzz_1e21_V_per_m2": 2.74, "asymmetry": 0.0, "isotope": "49Ti", "quadrupole_coupling_size_MHz": 16.4, "highest_NQR_line_MHz": 3.51}, "In": {"Vzz_1e21_V_per_m2": -14.1, "asymmetry": 0.0, "Vzz_axis": "along c (towards a neighbouring Ti)", "isotope": "115In", "quadrupole_coupling_size_MHz": 262, "highest_NQR_line_MHz": 43.7}}}, "ground_state": {"method": "r²SCAN", "program": "our DFT code", "energy_above_hull_meV_per_atom": 40, "magnetic_order": "none"}, "notes_on_the_results": {"notes": ["By Löwdin's projections, In's p orbital along the axis of Vzz holds 1.05 electrons, and the two across it 0.77 each on average. These counts move charge from anions to cations, so they compare only between sites with like neighbours, and to about 0.03 electron. In our tests such counts followed large changes of a gradient, but not always those of about 10%.", "At Ni and Ti, a coarser mesh of k-points may change the gradient by up to a quarter, or by 0.04 × 10²¹ V/m² where it is small.", "The remaining notes are on the crystal's structure and ground state.", "Another structure of this formula, one from the Materials Project in space group Fm-3m, lies 19 meV per atom below the crystal."]}, "run_times": {"this_property": ["Our DFT code, r²SCAN single point with electric field gradients (4 atoms, 16,848 k-points): 19 s on 16 vCPUs (AMD EPYC).", "Our DFT code, r²SCAN single point with electric field gradients (4 atoms, 7,056 k-points): 35 s on 4 vCPUs (AMD EPYC).", "Our DFT code, r²SCAN single point (4 atoms, 3,584 k-points): 22 s on 4 vCPUs (AMD EPYC).", "Together these used 8.9 vCPU-minutes."]}}